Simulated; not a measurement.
{"formula": "C13H10ClNO2", "space_group": "P-1", "property": "refractive index and optical absorption", "method": {"name": "r²SCAN+rVV10 by independent particles, moved to HSE06's gap, without excitons, local fields, phonons or spin–orbit coupling", "program": "dft", "known_error": "In our tests on three crystals of molecules or rare-gas atoms the refractive index was 6 to 9% too high, partly because their relaxed cells are denser than the measured ones."}, "notes": ["Local fields, which are strong in a molecule or a molecular ion, would lower the index most along its bonds, and can halve the birefringence, though they hardly changed a carbonate's.", "The onsets rest on HSE06's gap, which is too narrow in such crystals, and leave out excitons, which lower a real edge and so take back much of that error, or reverse it. In our two tests, that gap lay 0.3 and 0.4 eV above the measured edge of absorption.", "Coordinates of k are in the reciprocal axes of the conventional cell.", "The remaining notes are on the crystal's structure and ground state.", "In a crystal of molecules, the gap in r²SCAN+rVV10 was typically 35 to 45% narrower than by G₀W₀ in our tests."], "structure": {"cell": {"a": 3.717, "b": 11.068, "c": 13.181, "alpha": 91.54, "beta": 90.27, "gamma": 98.1}, "sites": [["C", "2i", 0.0139, 0.0128, 0.2115], ["C", "2i", 0.0434, 0.4779, 0.7947], ["C", "2i", 0.0595, 0.9198, 0.2787], ["C", "2i", 0.0734, 0.2038, 0.7493], ["C", "2i", 0.1099, 0.4215, 0.7018], ["C", "2i", 0.1172, 0.6039, 0.8046], ["C", "2i", 0.1598, 0.0119, 0.8807], ["C", "2i", 0.2391, 0.4938, 0.6207], ["C", "2i", 0.2529, 0.2266, 0.8436], ["C", "2i", 0.2459, 0.9534, 0.3749], ["C", "2i", 0.2549, 0.6767, 0.7258], ["C", "2i", 0.2943, 0.1328, 0.9073], ["C", "2i", 0.3108, 0.6196, 0.6331], ["H", "2i", 0.0561, 0.7343, 0.3859], ["H", "2i", 0.0709, 0.5745, 0.1423], ["H", "2i", 0.12, 0.1058, 0.2339], ["H", "2i", 0.191, 0.9388, 0.9312], ["H", "2i", 0.2833, 0.4497, 0.5483], ["H", "2i", 0.3151, 0.7748, 0.7358], ["H", "2i", 0.3667, 0.3189, 0.8655], ["H", "2i", 0.4162, 0.6752, 0.5704], ["H", "2i", 0.4358, 0.1546, 0.979], ["H", "2i", 0.4994, 0.0852, 0.4559], ["O", "2i", 0.2867, 0.8784, 0.4417], ["O", "2i", 0.3708, 0.0702, 0.3881], ["N", "2i", 0.0338, 0.2956, 0.6845], ["Cl", "2i", 0.0213, 0.6722, 0.92]], "relaxed_in": "r²SCAN+rVV10", "starting_structure": "a measured one from the Crystallography Open Database"}, "values": {"refractive_index_at_long_wavelengths": 1.86, "electronic_permittivity": 3.47, "refractive_index_at_589_nm": 1.95, "refractive_index_at_589_nm_by_polarisation": {"at 10° from a": 1.61, "at 10° from c": 2.02, "nearly perpendicular to the ac plane": 2.19}, "birefringence_at_long_wavelengths": 0.457, "birefringence_at_589_nm": 0.577, "abbe_number": 10, "onset_of_direct_absorption_at_1_per_μm_eV": 3.02, "onset_above_band_gap_eV": 0.08, "onset_of_direct_absorption_at_10_per_μm_eV": 3.25, "direct_absorption_at_589_nm_per_μm": 0, "efficiency_of_an_ideal_solar_cell_0.5_μm_thick_by_direct_absorption_percent": 4.2}, "ground_state": {"method": "r²SCAN+rVV10", "program": "dft", "energy_above_hull_meV_per_atom": 232, "magnetic_order": "none"}, "notes_on_the_results": {"notes": ["Every transition is moved up by 0.67 eV, which makes the least direct gap 3.02 eV, as in HSE06. The band gap in HSE06 is 2.94 eV, and without phonons nothing is absorbed between the two.", "The transition across r²SCAN+rVV10's least direct gap, at a point near k = (0, 0.25, 0.07), is weak: its Kane energy 2|p|²/m is 0.02 eV, as a mean over polarisations. The first transition at that point whose mean Kane energy is 1 eV or more lies 1.07 eV higher.", "Some polarisation reaches 1 per μm at 3.02 eV, and at 4.23 eV all of them do, a spread of 1.21 eV. The first polarisation lies at 38° from b and the last at 41° from a, 29° apart. In between, the strongest absorption falls back to 0.07 per μm, at 3.98 eV.", "Up to 10 eV, the mean ε₂, smoothed by 0.1 eV, has 6 peaks, of which the lowest in energy and the most prominent are 2.0 at 3.7 eV, 2.9 at 4.5 eV, 3.4 at 5.1 eV and 4.2 at 5.7 eV.", "Sunlight (AM1.5G) offers 2.2 mA/cm² above the band gap of 2.94 eV, of which a film 500 nm thick on a mirror, with no reflection at its front, absorbs 1.7 by direct transitions. With only the radiative loss of a perfect absorber with that gap, a film's efficiency would be 4.2%."]}, "run_times": {"this_property": ["HSE06 single point with band energies (54 atoms, 20 k-points, bands at 6 k-points): 38 s on 32 vCPUs (AMD EPYC).", "r²SCAN+rVV10 single point with independent-particle optics (54 atoms, 32 k-points, 216 bands, k·p interpolation between the k-points): 43 s on 16 vCPUs (AMD EPYC).", "r²SCAN+rVV10 single point with independent-particle optics (54 atoms, 32 k-points, 1 k-point for the optics, 70 empty bands): 27 s on 16 vCPUs (AMD EPYC).", "Together these used 39 vCPU-minutes."]}}